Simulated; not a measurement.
{"formula": "SrFe2As2", "space_group": "I4/mmm", "property": "a calculation that gave no result", "of": "the electronic and static permittivities, Born charges and optical vibrations at Γ", "method": {"name": "the dielectric response, starting from the crystal as relaxed in B3LYP", "program": "our DFT code", "in_general": "Perturbation theory gives the electronic permittivity and, except in most magnets, the Born charges. Where it can't take the ground state's functional, another stands in. Harmonic vibrations give the ions' part. Against measurements, r²SCAN's electronic permittivity was typically 5% off (HSE06's 2%), at worst 31% high or 66% low, and the top frequency 3%. Across 120 crystals, r²SCAN's static permittivity was typically 4% off below 20, and 21% above. Our DFT code gives the electrons' response and force constants. A repeat uses VASP. Our own scripts take slopes where runs give only forces or Berry phases, impose symmetry and sum rules, find the modes, and apply Gonze and Lee's formulas."}, "notes": ["Its times may leave out other runs that it had begun."], "structure": {"cell": {"a": 4.05, "c": 13.172}, "sites": [["Sr", "2a", 0, 0, 0], ["Fe", "4d", 0, 0.5, 0.25], ["As", "4e", 0, 0, 0.3617]], "relaxed_in": "B3LYP", "starting_structure": "a measured one from the Crystallography Open Database"}, "notes_on_the_results": {"notes": ["The electrons, or their response, did not reach self-consistency."]}, "run_times": {"this_calculation": ["Our DFT code, B3LYP DFPT Γ-point phonons with their ground state, stopped by an error, 2 runs (10 atoms, 3×3×3 k-mesh, spin-polarised): 1.8 to 1.9 min each on 32 vCPUs (AMD EPYC)."]}}